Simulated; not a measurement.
{"title": "H₂O(g) → OH* + H*, at neighbouring atoms of two dimers in one row (bare Ge and bare Sn) on Ge(001)-2×1", "sort": "dissociative adsorption", "process": "epitaxy on Ge from the vapour, or its doping, pretreatment or contamination", "equation": "H₂O(g) → OH* + H*", "surface": "Ge(001)-2×1: rows of dimers, eight to a cell. It is clean. The site is neighbouring atoms of two dimers in one row (Ge and Sn), which are bare. In the equation, * marks a group on the surface.", "molecules": ["water"], "series": [{"series": "dissociative adsorption, as the site's atoms change (reaction: H₂O(g) → OH* + H*; crystal: Ge; face: (001)-2×1; cover of the other sites: none; site: neighbouring atoms of two dimers in one row)", "what_changes": "the site's atoms", "here": "at neighbouring atoms of two dimers in one row (bare Ge and bare Sn)"}, {"series": "dissociative adsorption, as the reaction changes (crystal: Ge; face: (001)-2×1; cover of the other sites: none; at neighbouring atoms of two dimers in one row (bare Ge and bare Sn))", "what_changes": "the reaction", "here": "H₂O(g) → OH* + H*"}, {"series": "dissociative adsorption, as the site changes (reaction: H₂O(g) → OH* + H*; crystal: Ge; face: (001)-2×1; cover of the other sites: none; site's atoms: Ge and Sn)", "what_changes": "the site", "here": "at neighbouring atoms of two dimers in one row (bare Ge and bare Sn)"}], "method": {"slab": "The slab has 7 atomic layers, and was built at the bulk's r²SCAN+rVV10 lattice constants. Its lowest two layers are held, as is the underside's ending of H. The top's reconstruction and cover were chosen, and weren't tested against others. For this record DFT relaxed all but the 64 held atoms of the slab's 144 (SnGe₁₁₁H₃₂), in a periodic cell of 16.00 by 16.00 Å at 90° (2.56 nm²) that is 25 Å high.", "dft": "Plane-wave PAW DFT in our DFT code, with a cutoff of 540 eV (around which the plane waves fade out), the single k-point (0.25, 0.25), Gaussian smearing of 0.02 eV and a dipole correction. Each gas is one molecule in a box, at the same cutoff. Structures were converged on r²SCAN+rVV10's own forces, to 0.03 eV/Å unless a doubt says otherwise, by our optimiser, in which a learned potential only chooses the next point. Each energy is then a single point with a search for lower electronic states, magnetic ones included. The values in HSE06-D3(BJ), rev-vdW-DF2 and RPBE are such single points on r²SCAN+rVV10's structures, and not those methods' own minima or saddles. RPBE has no dispersion term, so can put a state that dispersion binds, as it does a large adsorbed molecule, far too high. The values on a finer k-mesh are single points on the same structures. VASP 6.6.1 repeated r²SCAN+rVV10's single points, with its own PAW datasets and a cutoff of 600 eV.", "search": "Paths were searched with the potential PET-MAD (PET-MAD-S 1.6, learned from r²SCAN without spin), with D3(BJ) added. From 2 choices of reacting atoms it relaxed 102 poses with the bonds half made, tried to climb from 10 of them to saddles, and drove the bonds from 10 other starts, and found 19 paths, repeats included. The choices were of these sorts: OH goes to the Ge atom and H to the Sn atom; OH goes to the Sn atom and H to the Ge atom. 3 of the lowest paths were then tried in DFT. The record gives one that runs downhill from the gas if there is one, and otherwise the lowest, preferring those without side reactions. Each saddle has a negative curvature in DFT, and was followed down on both sides. A lower path, or another reaction altogether, may exist. Any barrier between the gas and the path's start wasn't searched for in DFT.", "zero_point_terms": "They are harmonic, from the vibrations of 10 atoms at and around the reacting bonds, with all the others held. Each is for r²SCAN+rVV10's own states, and needn't suit a method whose value is between others.", "warnings": "The optimiser's points go through the program's interface for dynamics, which can warn of a trajectory's energy whenever the search jumps to an unrelated structure. A real change of electronic state at a given structure shows against its single point, and is then listed as a doubt."}, "known_errors": ["This sort of step missed our check against measurements. Against 3 measured activation energies of hydrides' and HCl's sticking on Si(001) and Ge(001), with zero-point terms added and the lowest of our mechanisms for each, r²SCAN+rVV10 was off by 0.33 eV on average (98% of their mean size), and too low in each. On the same structures the error was 0.26 eV (77%) in HSE06-D3(BJ), 0.21 eV (62%) in rev-vdW-DF2, 0.19 eV (57%) in RPBE. An apparent activation energy of sticking is only a rough measure of the saddle's energy from the gas.", "In 94 random steps of this kind, a second search with two to four times the tries found a path more than 0.1 eV lower, or one with no barrier, in 6, where barriers averaged 1.0 eV. Six slower ones hadn't ended, and neither search can find a mechanism that wasn't among its routes.", "On our structures, mostly of non-metals, VASP's single points repeated 133 of r²SCAN+rVV10's barriers to 0.008 eV on average (1% of their mean size), and 159 reaction energies to 0.012 eV (1%). A finer k-mesh moved such values by under 0.01 eV on average (under 1%), and by 0.17 eV at most.", "Energies are electronic ones, extrapolated to no smearing, with no zero-point, thermal or entropy terms and no spin–orbit coupling. They hold for this slab and coverage, and the slab's size wasn't varied for this case."], "reacting_bonds": {"site_and_mechanism": "OH goes to the Sn atom and H to the Ge atom", "bonds_to_form": ["O145–Sn15", "H146–Ge11"], "bonds_to_break": ["O145–H146"]}, "outcome": "One saddle was found on the path.", "values": [{"quantity": "barrier", "definition": "The energy of the saddle less that of the adsorbed complex. The path itself starts 0.09 eV above the latter, and no barrier between those two was calculated.", "eV": {"r²SCAN+rVV10": 0.88, "HSE06-D3(BJ)": 1.06, "rev-vdW-DF2": 0.9, "RPBE": 0.95, "r²SCAN+rVV10 on a finer k-mesh": 0.88, "r²SCAN+rVV10 in VASP": 0.88}, "agreement": "The slab's 3 methods with dispersion span 0.18 eV, or 20% of r²SCAN+rVV10's value.", "zero_point_term_to_add_eV": {"r²SCAN+rVV10": -0.17}}, {"quantity": "saddle's energy from the gas", "definition": "The energy of the saddle less that of the reactants apart. It's negative where the saddle lies below the gas's level.", "eV": {"r²SCAN+rVV10": 0.2, "HSE06-D3(BJ)": 0.47, "rev-vdW-DF2": 0.38, "RPBE": 0.74, "r²SCAN+rVV10 on a finer k-mesh": 0.2, "r²SCAN+rVV10 in VASP": 0.2}, "agreement": "The slab's 3 methods with dispersion agree on the sign, and span 0.27 eV, or 135% of r²SCAN+rVV10's value. RPBE, without dispersion, has the same sign as r²SCAN+rVV10.", "zero_point_term_to_add_eV": {"r²SCAN+rVV10": -0.08}}, {"quantity": "reverse barrier", "definition": "The energy of the saddle less that of the path's end.", "eV": {"r²SCAN+rVV10": 0.95, "HSE06-D3(BJ)": 1.02, "rev-vdW-DF2": 0.79, "RPBE": 0.89, "r²SCAN+rVV10 on a finer k-mesh": 0.95, "r²SCAN+rVV10 in VASP": 0.93}, "agreement": "The slab's 3 methods with dispersion span 0.23 eV, or 24% of r²SCAN+rVV10's value.", "zero_point_term_to_add_eV": {"r²SCAN+rVV10": -0.05}}, {"quantity": "adsorption energy", "definition": "The energy of the adsorbed complex less that of the reactants apart. It's negative where the gas binds, before it reacts. Only places near the reacting sites were searched.", "eV": {"r²SCAN+rVV10": -0.68, "HSE06-D3(BJ)": -0.6, "rev-vdW-DF2": -0.52, "RPBE": -0.22, "r²SCAN+rVV10 on a finer k-mesh": -0.68, "r²SCAN+rVV10 in VASP": -0.68}, "agreement": "The slab's 3 methods with dispersion agree on the sign, and span 0.16 eV, or 24% of r²SCAN+rVV10's value. RPBE, without dispersion, has the same sign as r²SCAN+rVV10.", "zero_point_term_to_add_eV": {"r²SCAN+rVV10": 0.09}}, {"quantity": "reaction energy", "definition": "The energy of the path's end less that of the reactants apart. It's negative where the step releases energy. The product is the minimum in which this path ends, and may not be the lowest.", "eV": {"r²SCAN+rVV10": -0.74, "HSE06-D3(BJ)": -0.55, "rev-vdW-DF2": -0.41, "RPBE": -0.15, "r²SCAN+rVV10 on a finer k-mesh": -0.74, "r²SCAN+rVV10 in VASP": -0.73}, "agreement": "The slab's 3 methods with dispersion agree on the sign, and span 0.33 eV, or 45% of r²SCAN+rVV10's value. RPBE, without dispersion, has the same sign as r²SCAN+rVV10.", "zero_point_term_to_add_eV": {"r²SCAN+rVV10": -0.03}}], "rate_constants": {"about": "log₁₀ of rates in s⁻¹ over one saddle at one site, by harmonic transition-state theory. Each takes its method's energies, and r²SCAN+rVV10's quantum vibrations of the atoms that the zero-point terms cover, with those under 50 cm⁻¹ raised to that. The spread is that of the methods with dispersion. It isn't the whole error, since tunnelling, other paths, anharmonic motion and the other atoms' entropy are left out. None is given where a barrier is too low for the theory, or from a molecule that the method binds by under 3kT. They haven't been checked against measurements, and aren't rates of growth or etching.", "tables": [{"of": "From the gas over the saddle. It's for a free site and an ideal gas at 1 Torr, and holds while adsorbed molecules mostly desorb again. None is given where they would mostly fill the site.", "rates": [{"celsius": 300, "log10_per_second": {"r²SCAN+rVV10": 0.9, "HSE06-D3(BJ)": -1.4, "rev-vdW-DF2": -0.7, "RPBE": -3.8}, "spread_in_decades": 2.3}, {"celsius": 400, "log10_per_second": {"r²SCAN+rVV10": 1.1, "HSE06-D3(BJ)": -0.9, "rev-vdW-DF2": -0.2, "RPBE": -2.9}, "spread_in_decades": 2.0}, {"celsius": 500, "log10_per_second": {"r²SCAN+rVV10": 1.2, "HSE06-D3(BJ)": -0.5, "rev-vdW-DF2": 0.1, "RPBE": -2.2}, "spread_in_decades": 1.7}]}, {"of": "From the adsorbed complex over the saddle. The molecule can desorb instead, so this doesn't rank gases by how readily they react.", "rates": [{"celsius": 300, "log10_per_second": {"r²SCAN+rVV10": 5.4, "HSE06-D3(BJ)": 3.8, "rev-vdW-DF2": 5.3, "RPBE": null}, "spread_in_decades": 1.6}, {"celsius": 400, "log10_per_second": {"r²SCAN+rVV10": 6.4, "HSE06-D3(BJ)": 5.0, "rev-vdW-DF2": 6.3, "RPBE": null}, "spread_in_decades": 1.4}, {"celsius": 500, "log10_per_second": {"r²SCAN+rVV10": 7.1, "HSE06-D3(BJ)": 5.9, "rev-vdW-DF2": 7.0, "RPBE": null}, "spread_in_decades": 1.2}]}, {"of": "Backwards from the path's end over the saddle.", "rates": [{"celsius": 300, "log10_per_second": {"r²SCAN+rVV10": 4.2, "HSE06-D3(BJ)": 3.6, "rev-vdW-DF2": 5.6, "RPBE": 4.8}, "spread_in_decades": 2.0}, {"celsius": 400, "log10_per_second": {"r²SCAN+rVV10": 5.4, "HSE06-D3(BJ)": 4.9, "rev-vdW-DF2": 6.6, "RPBE": 5.9}, "spread_in_decades": 1.7}, {"celsius": 500, "log10_per_second": {"r²SCAN+rVV10": 6.3, "HSE06-D3(BJ)": 5.9, "rev-vdW-DF2": 7.4, "RPBE": 6.7}, "spread_in_decades": 1.5}]}]}, "states": {"about": "All of these are r²SCAN+rVV10's, unless a key names another method. An atom's number is its place in the cell, and a bonded neighbour is any atom within about 1.3 times the sum of the covalent radii, which at a saddle can be a mere contact. Energies count from the surface before the step, with any arriving gas far away. An imaginary wavenumber is from DFT's curvature along a direction that the optimiser's model gave, so its size is a lower limit. Stiff vibrations are the harmonic ones above 1300 cm⁻¹, of the atoms around the reacting bonds alone. Bader's charges are left out where their basins were doubtful, and on a slab with covalent bonds between like atoms, where their signs can mislead. Löwdin's are on another scale, and are too positive by the electrons that their orbitals miss, as their mean shows. A slab's gap and edges are those of the whole thin slab at its k-points, surface states and underside included, so they aren't the material's own. Those points omit Γ, so they can overstate even the slab's gap, and serve only to compare states. Where a molecule has no bound empty level, its LUMO is a state of its box. The dipole is the whole cell's, and is positive where its positive end is on top.", "in_order": [{"state": "the surface before the step", "is": "a minimum", "bonded_neighbours_Å": {"Ge11": "Ge23 2.43, Ge27 2.43, Ge12 2.53", "Sn15": "Ge31 2.72, Ge27 2.72, Ge16 2.75"}, "loewdin_charges_e": {"Ge11": 0.2, "Sn15": 0.09, "mean of all atoms": 0.03}, "gap_eV": {"r²SCAN+rVV10": 0.73, "HSE06-D3(BJ)": 1.08}, "band_edges_from_the_vacuum_eV": {"r²SCAN+rVV10": {"highest_filled": -5.12, "lowest_empty": -4.38}, "HSE06-D3(BJ)": {"highest_filled": -5.21, "lowest_empty": -4.13}}, "dipole_e_Å": -0.07}, {"state": "the arriving gas", "is": "a molecule of H₂O", "lengths_Å": {"O145–H146": 0.96}, "stiff_vibrations_per_cm": [1642, 3812, 3915], "bonded_neighbours_Å": {"O145": "H146 0.96, H147 0.96", "H146": "O145 0.96"}, "loewdin_charges_e": {"O145": -0.73, "H146": 0.43, "mean of all atoms": 0.04}, "homo_lumo_gap_eV": {"r²SCAN+rVV10": 7.22, "HSE06-D3(BJ)": 7.97}}, {"state": "the adsorbed complex", "is": "a minimum off the path, the lowest that was found with the gas whole, which may lie at another site", "energy_eV": -0.68, "lengths_Å": {"O145–H146": 0.97, "O145–Ge16": 2.22, "H147–Ge16": 2.67}, "stiff_vibrations_per_cm": [1620, 3659, 3759], "bonded_neighbours_Å": {"Ge16": "O145 2.22, Ge32 2.45, Ge28 2.46, Sn15 2.78", "O145": "H147 0.97, H146 0.97, Ge16 2.22", "H146": "O145 0.97", "H147": "O145 0.97"}, "loewdin_charges_e": {"Ge16": 0.23, "O145": -0.59, "H146": 0.44, "H147": 0.44, "mean of all atoms": 0.03}, "gap_eV": {"r²SCAN+rVV10": 0.73, "HSE06-D3(BJ)": 1.07}, "dipole_e_Å": 0.13, "other_bonds_since_the_reactants": "Ge16–O145 formed"}, {"state": "the path's start", "is": "a minimum", "energy_eV": -0.59, "lengths_Å": {"O145–Sn15": 2.41, "H146–Ge11": 2.85, "O145–H146": 0.97}}, {"state": "the saddle", "is": "a saddle", "energy_eV": 0.2, "lengths_Å": {"O145–Sn15": 2.14, "H146–Ge11": 1.71, "O145–H146": 1.47}, "angles_deg": {"H146–O145–Sn15": 107, "O145–H146–Ge11": 148}, "imaginary_wavenumber_per_cm": 1027, "stiff_vibrations_per_cm": [3785], "bonded_neighbours_Å": {"Ge11": "H146 1.71, Ge27 2.46, Ge23 2.48, Ge12 2.49", "Sn15": "O145 2.14, Ge27 2.61, Ge31 2.70, Ge16 2.74", "O145": "H147 0.96, Sn15 2.14", "H146": "Ge11 1.71"}, "loewdin_charges_e": {"Ge11": -0.05, "Sn15": 0.59, "O145": -0.7, "H146": 0.16, "mean of all atoms": 0.03}, "gap_eV": {"r²SCAN+rVV10": 0.75, "HSE06-D3(BJ)": 1.1}, "dipole_e_Å": 0.1}, {"state": "the path's end", "is": "a minimum", "energy_eV": -0.74, "lengths_Å": {"O145–Sn15": 2.0, "H146–Ge11": 1.53, "O145–H146": 3.95}, "stiff_vibrations_per_cm": [2068, 3827], "bonded_neighbours_Å": {"Ge11": "H146 1.53, Ge23 2.43, Ge27 2.43, Ge12 2.50", "Sn15": "O145 2.00, Ge27 2.63, Ge31 2.65, Ge16 2.76", "O145": "H147 0.96, Sn15 2.00", "H146": "Ge11 1.53"}, "loewdin_charges_e": {"Ge11": 0.12, "Sn15": 0.7, "O145": -0.78, "H146": 0.0, "mean of all atoms": 0.03}, "gap_eV": {"r²SCAN+rVV10": 0.73, "HSE06-D3(BJ)": 1.07}, "dipole_e_Å": -0.1}]}, "structures": {"about": "Positions in Å of the reacting groups and the atoms that hold them, with the vacuum along +z. The slab is periodic in its plane, so two bonded atoms may be printed a cell apart. The minima and saddles are r²SCAN+rVV10's.", "the path's start": "Ge11 8.63 8.00 15.70; Ge12 11.02 8.01 14.91; Sn15 8.97 11.99 15.19; Ge16 11.62 11.99 15.81; Ge23 8.08 6.12 14.13; Ge27 8.10 9.80 14.04; Ge31 8.05 14.23 14.15; O145 8.06 11.29 17.32; H146 7.98 10.32 17.22; H147 8.69 11.42 18.04", "the saddle": "Ge11 8.69 8.11 15.45; Ge12 11.11 8.02 14.89; Sn15 8.95 11.83 15.39; Ge16 11.65 11.96 15.83; Ge23 8.03 6.08 14.18; Ge27 8.13 9.89 13.85; Ge31 8.05 14.11 14.25; O145 8.20 10.68 17.03; H146 8.35 9.27 16.66; H147 8.68 10.82 17.86", "the path's end": "Ge11 8.73 7.97 15.27; Ge12 11.20 8.02 14.91; Sn15 8.89 12.03 15.53; Ge16 11.63 12.02 15.84; Ge23 8.05 5.98 14.05; Ge27 8.05 9.99 14.10; Ge31 8.09 14.14 14.15; O145 7.89 11.81 17.24; H146 8.39 7.92 16.77; H147 8.32 12.25 17.98"}, "run_times": ["relaxations with the learned potential PET-MAD and D3(BJ) (144 atoms): 47 s on 8 vCPUs (AMD EPYC).", "r²SCAN+rVV10 relaxation in our DFT code, with the learned potential PET-MAD choosing the steps, 11 runs (144 to 149 atoms): 108 to 773 s each on 16 vCPUs (AMD EPYC, Intel Xeon).", "r²SCAN+rVV10 single point in our DFT code, with a search for lower electronic states, 14 runs (144 to 147 atoms): 282 to 1,716 s each on 16 vCPUs (AMD EPYC, Intel Xeon, Intel Xeon 6975P-C).", "search for the step's paths with the learned potential PET-MAD and D3(BJ) (147 atoms): 3,159 s on 16 vCPUs (AMD EPYC).", "r²SCAN+rVV10 relaxation of a molecule in our DFT code, with the learned potential PET-MAD choosing the steps (3 atoms): 17 s on 8 vCPUs (AMD EPYC).", "r²SCAN+rVV10 single point of a molecule in our DFT code, with a search for lower electronic states, 2 runs (3 atoms): 13 to 17 s each on 8 vCPUs (AMD EPYC).", "r²SCAN+rVV10 search for saddles and their ends in our DFT code, with the learned potential PET-MAD choosing the steps, 2 runs (147 atoms): 2,761 to 5,652 s each on 16 vCPUs (Intel Xeon).", "rev-vdW-DF2 single point of a molecule in our DFT code, with a search for lower electronic states (3 atoms): 9 s on 8 vCPUs (AMD EPYC).", "RPBE single point of a molecule in our DFT code, with a search for lower electronic states (3 atoms): 5 s on 8 vCPUs (AMD EPYC).", "HSE06-D3(BJ) single point of a molecule in our DFT code, with a search for lower electronic states (3 atoms): 10 s on 8 vCPUs (AMD EPYC).", "rev-vdW-DF2 single point in our DFT code, with a search for lower electronic states (144 atoms): 130 s on 16 vCPUs (AMD EPYC).", "RPBE single point in our DFT code, with a search for lower electronic states (144 atoms): 202 s on 16 vCPUs (Intel Xeon).", "a run of our DFT code that needed more memory, 2 runs (144 to 147 atoms): 839 to 1,002 s each on 16 vCPUs (AMD EPYC 9755, Intel Xeon).", "HSE06-D3(BJ) single point in our DFT code, with a search for lower electronic states (144 atoms): 39 s on one H100.", "r²SCAN+rVV10 single point in our DFT code, with a search for lower electronic states (144 atoms): 785 s on 60 vCPUs (AMD EPYC).", "rev-vdW-DF2 single points on 3 structures in our DFT code, with a search for lower electronic states, 2 runs (147 atoms): 814 to 1,822 s each on 16 vCPUs (Intel Xeon, Intel Xeon 6975P-C).", "RPBE single points on 3 structures in our DFT code, with a search for lower electronic states, 2 runs (147 atoms): 512 to 651 s each on 16 vCPUs (AMD EPYC, Intel Xeon 6975P-C).", "HSE06-D3(BJ) single points on 3 structures in our DFT code, with a search for lower electronic states, 2 runs (147 atoms): 138 to 154 s each on one H100.", "a run of our DFT code that needed more memory, 2 runs (147 atoms): 704 to 749 s each on 60 vCPUs (AMD EPYC).", "r²SCAN+rVV10 single points on 3 structures in our DFT code, with a search for lower electronic states, 2 runs (147 atoms): 2,613 to 3,677 s each on 32 vCPUs (AMD EPYC).", "r²SCAN+rVV10 force constants by finite differences in our DFT code, 6 runs (144 to 147 atoms): 2,213 to 3,480 s each on 16 vCPUs (AMD EPYC, AMD EPYC 9755, Intel Xeon, Intel Xeon 6975P-C).", "r²SCAN+rVV10 force constants by finite differences in our DFT code (3 atoms): 33 s on 8 vCPUs (AMD EPYC)."]}